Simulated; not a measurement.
{"formula": "AgBiW2O8", "space_group": "C2/m", "property": "lattice thermal conductivity", "of": {"temperature_K": 300}, "method": {"name": "harmonic phonons by finite displacements in r²SCAN", "program": "Our DFT code for the forces and phonopy 4.13 for the interpolation, with our own scripts for the force constants and sums", "known_error": "In our tests of r²SCAN, 11 of 136 crystals with a measured structure had an imaginary mode, and in 7 crystals whose lowest mode was at 20i to 73i cm⁻¹, VASP's lay within 9 cm⁻¹ of it."}, "notes": ["Wavevectors q are in the reciprocal axes of the conventional cell. After ≡ comes the shortest equivalent one.", "The vibrations are calculated without spin–orbit coupling, which can shift them with such heavy atoms.", "The remaining notes are on the crystal's structure and ground state.", "r²SCAN puts Cu's and Ag's filled d levels too high, so such a compound's gap is typically 0.8 to 1.5 eV too narrow, and can close.", "With spin–orbit coupling a gap in r²SCAN is usually too narrow, so it needn't be nearer the real one than the gap without."], "caution": "Some of these results are doubtful; see the notes after them.", "structure": {"cell": {"a": 10.181, "b": 11.058, "c": 7.271, "beta": 128.21}, "sites": [["Ag", "4i", 0.1973, 0, 0.5128], ["Bi", "4g", 0, 0.2147, 0], ["W", "4h", 0, 0.3412, 0.5], ["W", "4i", 0.2838, 0, 0.0199], ["O", "4i", 0.0596, 0, 0.8402], ["O", "4i", 0.4798, 0, 0.66], ["O", "8j", 0.0547, 0.2437, 0.3631], ["O", "8j", 0.1732, 0.3752, 0.0956], ["O", "8j", 0.2231, 0.3789, 0.7644]], "relaxed_in": "r²SCAN", "starting_structure": "a calculated one from the Materials Project"}, "values": {"conductivity_W_per_m_K": null}, "ground_state": {"method": "r²SCAN", "program": "our DFT code", "energy_above_hull_meV_per_atom": 0, "magnetic_order": "none"}, "notes_on_the_results": {"notes": ["No conductivity was calculated, since the Boltzmann equation needs every phonon to be real.", "There are imaginary modes at 3 of the 6 wavevectors that were calculated. The lowest calculated mode is 18i cm⁻¹ at the zone-boundary point q = (1, 0, 0) ≡ (0, 1, 0). It has 76% of its kinetic energy on Ag and 12% on Bi. Ag moves furthest. So the crystal would probably distort at 0 K, unless zero-point motion prevents it. Heat can make such a structure stable, which harmonic phonons can't show."]}, "run_times": {"this_property": ["Our DFT code, r²SCAN single point (24 atoms, 4×4×4 k-mesh): 30 s on 4 vCPUs (AMD EPYC).", "Our DFT code, r²SCAN single point, 176 runs: from 15 s (24 atoms, 4×4×4 k-mesh) to 90 s (48 atoms, 32 k-points) on 16 vCPUs (AMD EPYC), summing to 2.4 h.", "Our DFT code, r²SCAN DFPT permittivity and Born charges with their ground state (24 atoms, 48 k-points, further k-points of its own for the field's response): 21 s on 16 vCPUs (AMD EPYC).", "phonopy, phonon spectrum and thermal properties from given force constants (24 atoms): 24 s on 4 vCPUs (Intel Xeon).", "phonopy, phonon density of states from given force constants (24 atoms): 6 s on 4 vCPUs (Intel Xeon).", "Together these used 39 vCPU-hours."]}}